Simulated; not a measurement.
{"formula": "Sc6Ru2Bi", "space_group": "Immm", "property": "relaxed structure and formation energy", "method": {"name": "r²SCAN", "program": "our DFT code", "known_error": "On alloys and other crystals with few anions or none in our tests, it missed measured formation enthalpies by 0.05 eV per atom and volumes by 1.5% on average. Its competing phases and elements may have used any of our builds. Put on one zero, their energies agreed within 0.13 meV per atom in nine of ten, but about one magnetic run in fifty ended in another state."}, "notes": ["A learned potential took the relaxation's first steps, and DFT finished it. No distortion of lower symmetry was looked for, except any that an order of spins or orbitals brings, so the crystal may be unstable against one.", "The values with spin–orbit coupling rest on a further run, with no atom moved. All the others leave it out. In our tests on six compounds, our DFT code and VASP differed by 0.01 eV per atom on average in the coupling's effect on the formation energy.", "The hull is built from a list of measured and predicted phases of these elements, in the same method. Most of those were relaxed by a learned potential and then loosely by DFT, which in a few left the potential's cell as it was.", "In our tests the cohesive energies of 22 transition metals missed by 0.4 eV per atom on average, and a compound carries its elements' errors in proportion.", "Without spin–orbit coupling, which lowers free atoms of Tl, Pb, Bi and Po, the cohesive energy is too high.", "The states at the Fermi level are averaged over about 0.1 eV.", "A label such as Sc1 counts that element's sites, in the structure's order.", "The formation energy is relative to hcp Sc (ferromagnetic in r²SCAN, unlike the real metal; the moments lower that metal by about 40 meV per Sc atom), hcp Ru and rhombohedral Bi.", "Our list of phases has no other structure of this formula, so none was compared."], "structure": {"cell": {"a": 8.896, "b": 9.05, "c": 9.757}, "sites": [["Sc", "8l", 0, 0.2826, 0.2379], ["Sc", "8m", 0.188, 0, 0.1704], ["Sc", "8n", 0.2887, 0.3155, 0], ["Ru", "4g", 0, 0.1664, 0], ["Ru", "4i", 0, 0, 0.3677], ["Bi", "2b", 0, 0.5, 0.5], ["Bi", "2d", 0.5, 0, 0.5]], "relaxed_in": "r²SCAN", "before_relaxation": {"source": "a calculated one from the Alexandria database", "space_group": "Immm", "cell": {"a": 8.9, "b": 9.041, "c": 9.83}, "sites": [["Sc", "8l", 0, 0.2819, 0.2392], ["Sc", "8m", 0.1908, 0, 0.1703], ["Sc", "8n", 0.2886, 0.3152, 0], ["Ru", "4g", 0, 0.1653, 0], ["Ru", "4i", 0, 0, 0.3667], ["Bi", "2b", 0, 0.5, 0.5], ["Bi", "2d", 0.5, 0, 0.5]]}}, "values": {"formation_energy_eV_per_atom": -0.478, "energy_above_hull_meV_per_atom": 79, "cohesive_energy_eV_per_atom": 4.82, "band_gap_eV": 0.0, "states_at_fermi_level_per_eV_per_atom": 0.9, "unenhanced_sommerfeld_coefficient_mJ_per_K2_per_mol_of_atoms": 2.13, "density_g_per_cm3": 5.76, "volume_Å3_per_atom": 21.82, "magnetic_order": "none", "formation_energy_with_spin_orbit_eV_per_atom": -0.465, "band_gap_with_spin_orbit_eV": 0.0, "states_at_fermi_level_with_spin_orbit_per_eV_per_atom": 0.91, "dimensions_of_bonding": 3, "is_polar": false, "nearest_neighbours_Å": {"Sc–Ru": 2.55, "Ru–Bi": 3.02, "Sc–Bi": 3.04}, "neighbours": {"Sc1": "2 Ru at 2.55 and 2.85 Å, 2 Bi at 3.04 and 3.23 Å and 8 Sc at 3.13 to 3.52 Å", "Sc2": "3 Ru (1 at 2.55 and 2 at 2.80 Å), 10 Sc at 3.13 to 3.63 Å and 1 Bi at 3.24 Å", "Sc3": "3 Ru (2 at 2.83 and 1 at 2.90 Å), 2 Bi at 3.06 and 3.42 Å and 9 Sc at 3.30 to 3.63 Å", "Ru1": "8 Sc (2 at 2.55, 4 at 2.80 and 2 at 2.90 Å), 1 Ru at 3.01 Å and 1 Bi at 3.02 Å", "Ru2": "8 Sc (2 at 2.55, 4 at 2.83 and 2 at 2.85 Å) and 1 Ru at 2.58 Å", "Bi1": "12 Sc (4 at 3.23, 4 at 3.24 and 4 at 3.42 Å) [icosahedron]", "Bi2": "2 Ru at 3.02 Å and 8 Sc (4 at 3.04 and 4 at 3.06 Å)"}, "lowest_mixture_of_other_formulas": [{"formula": "Sc2Ru", "space_group": "I4/mmm", "share_of_atoms": 0.667, "formation_energy_eV_per_atom": -0.506, "structure_is_from": "OQMD"}, {"formula": "Sc2Bi", "space_group": "P4/nmm", "share_of_atoms": 0.333, "formation_energy_eV_per_atom": -0.66, "structure_is_by_analogy": true}], "energy_above_that_mixture_meV_per_atom": 79}, "notes_on_the_results": {"notes": ["No lower state came from starting with parallel or opposed spins."]}, "run_times": {"relaxation_and_ground_state": ["The learned potential PET-MAD, first guess at the structure, which DFT may not use (18 atoms): 10 s on 4 vCPUs (AMD EPYC).", "Our DFT code, r²SCAN single point, 2 runs (18 atoms): 12 s (96 k-points, light settings) and 1.7 min (3×3×3 k-mesh, spin-polarised) on 4 vCPUs.", "Our DFT code, r²SCAN single point, 18 runs (18 atoms): from 13 s (6×6×6 k-mesh) to 66 s (96 k-points, spin-polarised, light settings) on 16 vCPUs, summing to 8.1 min.", "Our DFT code, r²SCAN relaxation (18 atoms, 96 k-points, 5 steps): 15 s on 16 vCPUs (Intel Xeon).", "Our DFT code, r²SCAN single point with band energies (18 atoms, 108 k-points, bands at 95 k-points): 30 s on 16 vCPUs (Intel Xeon).", "Our DFT code, r²SCAN single point with density of states (18 atoms, 4×4×4 k-mesh, 8×8×8 k-mesh for the density of states): 15 s on 16 vCPUs (Intel Xeon).", "Our DFT code, r²SCAN+SOC single point with density of states (18 atoms, 4×4×4 k-mesh, 8×8×8 k-mesh for the density of states): 1.9 min on 16 vCPUs (Intel Xeon).", "Together these used 3.1 vCPU-hours."]}}